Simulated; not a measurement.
{"formula": "Rb2BiNpTe4", "space_group": "P2/m", "property": "band gap", "method": {"name": "HSE06, without phonons or spin–orbit coupling", "program": "dft", "known_error": "We have no test on such magnets, and in our tests on four magnetic dioxides of actinides HSE06 missed the measured gap by 0.3 eV on average."}, "notes": ["Whether the gap is direct is judged in the zone of the magnetic cell, which is twice as large as the crystal's primitive cell and folds its bands.", "Spin–orbit coupling, which is left out, may narrow or close this gap.", "In our tests on 266 insulators with bismuth, it took 0.45 eV off the gap in the median, and up to 1.7.", "HSE06 with spin–orbit coupling isn't set up here for magnets.", "The remaining notes are on the crystal's structure and ground state.", "A partly filled 5f shell has several states in r²SCAN, and a calculation can end in one that is up to 0.1 eV per atom above the lowest, with another gap and another ranking of the magnetic orders.", "The ground state's moments on neptunium are the spins alone, without the orbital moments that spin–orbit coupling brings. The real moments on neptunium, and their order, may be quite different, or they may vanish.", "The ground state's two gaps alone don't show whether spin–orbit coupling has inverted the bands.", "r²SCAN+rVV10 can choose the wrong magnetic order, or give one to a crystal that really has none."], "caution": "Some of these results are doubtful; see the notes after them.", "structure": {"cell": {"a": 7.955, "b": 4.586, "c": 8.864, "beta": 107.33}, "sites": [["Rb", "1a", 0, 0, 0], ["Rb", "1e", 0.5, 0.5, 0], ["Bi", "1f", 0, 0.5, 0.5], ["Np", "1g", 0.5, 0, 0.5], ["Te", "2m", 0.2346, 0, 0.7056], ["Te", "2n", 0.2639, 0.5, 0.2929]], "relaxed_in": "r²SCAN+rVV10", "starting_structure": "a calculated one from the Alexandria database"}, "values": {"band_gap_eV": 1.67, "gap_type": "indirect", "least_direct_gap_eV": 1.83, "band_gap_with_spin_orbit_eV": null}, "ground_state": {"method": "r²SCAN+rVV10", "program": "dft", "energy_above_hull_meV_per_atom": 6, "band_gap_eV": 1.02, "band_gap_with_spin_orbit_eV": 0.38, "magnetic_order": "antiferromagnetic"}, "notes_on_the_results": {"notes": ["HSE06's state is the lower of two that were found with the d or f orbitals filled differently, by 3 meV per atom."]}, "run_times": {"this_property": ["HSE06 single point with band energies, 2 runs (16 atoms, 18 k-points, bands at 6 k-points, spin-polarised): 9.5 to 10 min each on 32 vCPUs (AMD EPYC).", "PBEsol+U single point, 2 runs (16 atoms, 6 k-points, spin-polarised): 35 s to 8.9 min each on 4 vCPUs (Intel Xeon).", "PBEsol+U search for the lowest filling of the orbitals (16 atoms, 6 k-points, spin-polarised, light settings): 2.2 min on 4 vCPUs (AMD EPYC).", "Together these used 11 vCPU-hours."]}}